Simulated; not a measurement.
{"formula": "V2WO8", "space_group": "Cm", "property": "dielectric response", "method": {"name": "r²SCAN perturbation theory, at 0 K", "program": "dft", "known_error": "In our tests against measurements, in r²SCAN, electronic permittivities over 5, in transition metals' compounds, were typically 16% too high (12 crystals)."}, "notes": ["The indices and the reflectance, at normal incidence, hold well below the gap and above the vibrations, and the polarisability is by Clausius and Mossotti's relation. A single permittivity is a mean over directions, and the single index and the reflectance follow from the mean electronic permittivity. The principal indices are listed lowest first, and the birefringence is their spread.", "Tensors have x along a and y in the plane of a and b, and a Born tensor is that of the atom at its site's listed position, with a row for each direction of the field. An element's sites are numbered in the structure's order.", "The listed frequencies are harmonic, at Γ and transverse, with each degenerate set given once. Stability away from Γ wasn't calculated.", "The values leave out spin–orbit coupling.", "The remaining notes are on the crystal's structure and ground state.", "The gap in r²SCAN is typically 20 to 30% too narrow, by our tests."], "caution": "Some of these results are doubtful; see the notes after them.", "values": {"static_permittivity": null, "electronic_permittivity": 5.38, "ionic_permittivity": null, "refractive_index": 2.32, "principal_refractive_indices": [1.988, 2.422, 2.512], "birefringence": 0.524, "reflectance_below_the_gap": 0.158, "electronic_polarisability_Å3_per_formula_unit": 20.2, "static_permittivity_tensor": null, "electronic_permittivity_tensor": [[6.3, 0, 0.16], [0, 5.87, 0], [0.16, 0, 3.96]], "born_charges_e": [{"site": "V1", "mean": 5.68, "tensor": [[6.88, 0, 0.41], [0, 6.24, 0], [0.29, 0, 3.92]]}, {"site": "V2", "mean": 5.77, "tensor": [[6.88, 0, 0.45], [0, 6.41, 0], [0.35, 0, 4.03]]}, {"site": "W", "mean": 9.02, "tensor": [[10.83, 0, 0.09], [0, 10.53, 0], [0.35, 0, 5.69]]}, {"site": "O1", "mean": -1.32, "tensor": [[-0.64, 0, -0.2], [0, -0.67, 0], [-0.07, 0, -2.67]]}, {"site": "O2", "mean": -3.28, "tensor": [[-7.66, 0, -0.15], [0, -1.32, 0], [-0.29, 0, -0.85]]}, {"site": "O3", "mean": -1.91, "tensor": [[-1.02, 0, -0.05], [0, -0.91, 0], [0, 0, -3.82]]}, {"site": "O4", "mean": -3.31, "tensor": [[-7.63, 0, -1.62], [0, -1.34, 0], [-0.9, 0, -0.96]]}, {"site": "O5", "mean": -1.36, "tensor": [[-0.65, 0, -0.14], [0, -0.7, 0], [-0.05, 0, -2.75]]}, {"site": "O6", "mean": -2.85, "tensor": [[-2.57, 0, 0.6], [0, -5.12, 0], [0.19, 0, -0.84]]}, {"site": "O7", "mean": -3.54, "tensor": [[-1.82, 0, 0], [0, -7.89, 0], [-0.07, 0, -0.91]]}, {"site": "O8", "mean": -2.9, "tensor": [[-2.61, 0, 0.61], [0, -5.24, 0], [0.19, 0, -0.84]]}], "infrared_active_frequencies_cm-1": [27, 84, 131, 151, 180, 180, 218, 231, 267, 275, 275, 283, 301, 307, 322, 329, 358, 379, 409, 427, 436, 516, 535, 642, 645, 736, 883, 987, 1001, 1018], "permittivity_that_each_adds": null, "other_optical_frequencies_cm-1": [], "highest_polar_longitudinal_frequency_cm-1": 1081}, "structure": {"cell": {"a": 18.967, "b": 3.665, "c": 4.107, "beta": 90.12}, "sites": [["V", "2a", 0, 0, 0], ["V", "2a", 0.3792, 0, 0.2066], ["W", "2a", 0.1899, 0, 0.0252], ["O", "2a", 0.0007, 0, 0.6158], ["O", "2a", 0.0908, 0, 0.0978], ["O", "2a", 0.1898, 0, 0.6052], ["O", "2a", 0.2884, 0, 0.1023], ["O", "2a", 0.3777, 0, 0.5907], ["O", "2a", 0.4806, 0, 0.0955], ["O", "2a", 0.6894, 0, 0.1147], ["O", "2a", 0.8981, 0, 0.112]], "relaxed_in": "r²SCAN", "starting_structure": "a calculated one from the Alexandria database"}, "ground_state": {"method": "r²SCAN", "program": "dft", "energy_above_hull_meV_per_atom": 23, "magnetic_order": "none"}, "notes_on_the_results": {"notes": ["The static permittivity is too unsure to count as a result. It rests on a polar vibration so soft, at 27 cm⁻¹, that a small error in the forces would change it by more than a fifth. As calculated, the static permittivity would be 127 along b, and from 5.83 to 58.3 in the plane of a and c, with a mean of 63.6. The polar vibrations' mean frequency, weighted by what each adds and taken over inverse squares, is only roughly 39 cm⁻¹.", "The lowest optical vibration's kinetic energy is 46% W, 30% V and 24% O, and the highest one's 79% O and 21% V."]}, "run_times": {"this_property": ["r²SCAN DFPT Γ-point phonons, permittivity and Born charges with their ground state (11 atoms, 100 k-points, further k-points of its own for the field's response): 35 s on 16 vCPUs (AMD EPYC).", "r²SCAN DFPT Γ-point phonons with their ground state (11 atoms, 432 k-points): 59 s on 16 vCPUs (AMD EPYC).", "Together these used 25 vCPU-minutes."]}}